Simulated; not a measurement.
{"formula": "NbMnGe", "space_group": "P4/nmm", "property": "magnetic ground state among collinear orders", "method": {"name": "r²SCAN", "program": "dft", "known_error": "On metals of V to Ni other than oxides and halides in our tests, it told rightly whether a magnet has a net moment or is an antiferromagnet in 82 of 96, made strong magnets' net moments 14% too large on average, and gave moments to 13 of 22 that have no magnetic order. Its competing phases and elements may have used any of our builds. Put on one zero, their energies agreed within 0.13 meV per atom in nine of ten, but about one magnetic run in fifty ended in another state."}, "notes": ["The moments are spins alone, and a site's is that within a sphere whose radius is about 0.4 of its atom's shortest bond.", "The polarisation is averaged over about 0.1 eV.", "Moments that are too large can reverse the polarisation's sign, as they do in iron.", "In our tests r²SCAN made most magnetic metals' net moments too large, a few by over half. A weak moment can be several times too large, and even a large one may not be real."], "caution": "Some of these results are doubtful; see the notes after them.", "values": {"magnetic_order": "ferromagnetic", "kind_of_order_is_decided_in_this_method": true, "net_moment_μB_per_formula_unit": 2.36, "magnetisation_T": 0.61, "site_moments_μB": {"Nb": -0.11, "Mn": 2.53, "Ge": -0.05}, "spin_polarisation_at_fermi_level_percent": 9, "list_of_orders": [{"order": "parallel spins", "energy_meV_per_magnetic_atom": 0}, {"order": "spins opposed in none of the Mn–Mn pairs at 2.56 Å and half at 6.86 Å", "energy_meV_per_magnetic_atom": 13.7}, {"order": "spins opposed in none of the Mn–Mn pairs at 2.56 Å and all at 6.86 Å", "energy_meV_per_magnetic_atom": 33}, {"order": "spins opposed in half of the Mn–Mn pairs at 2.56 Å and all at 6.86 Å", "energy_meV_per_magnetic_atom": 67}, {"order": "spins opposed in all of the Mn–Mn pairs at 2.56 Å and none at 6.86 Å", "energy_meV_per_magnetic_atom": 122}]}, "structure": {"origin_choice": 2, "cell": {"a": 3.621, "c": 6.857}, "sites": [["Nb", "2c", 0.25, 0.25, 0.3586], ["Mn", "2a", 0.75, 0.25, 0], ["Ge", "2c", 0.25, 0.25, 0.752]], "relaxed_in": "r²SCAN", "starting_structure": "a calculated one from the Alexandria database"}, "ground_state": {"method": "r²SCAN", "program": "dft", "energy_above_hull_meV_per_atom": 57}, "notes_on_the_results": {"notes": ["By their coarse meshes of k-points, the list's energies can be several meV off.", "The crystal lies 57 meV per atom above another structure of this formula, in space group P-62m.", "This is the lowest state found from 16 collinear starts. The list's distances and energies, per Mn, are from rougher runs with fewer k-points, on the structure relaxed from parallel spins. With the two compared states relaxed and with the full k-points, the best other state of short period (spins opposed in none of the pairs at 2.56 Å and all at 6.86 Å) lies 29 meV per Mn higher. An order that turns over less often, as with two layers up and two down, or unevenly, as with one spin in four, lies closer to parallel spins, at +12.9 meV per Mn with the full k-points, but isn't counted as the best other state. The list leaves out further states, from +72 up."]}}